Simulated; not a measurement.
{"formula": "SrMgGa", "space_group": "C2/m", "property": "plasma frequency and Fermi velocity", "method": {"name": "r²SCAN", "program": "The DFT code and BoltzTraP2 26.3.1", "known_error": "In our tests on 28 metals, its plasma frequencies missed the measured ones by 13% in the median and were mostly too high, most of all in the magnets Fe and FeSn, at 1.7 and 2.6 times the measured."}, "notes": ["BoltzTraP2 interpolated the bands from 913 irreducible k-points. The sums over the Fermi surface are at 300 K, without spin–orbit coupling. The plasma frequency is Drude's, unscreened. All electrons are taken to have one mean free path λ, which isn't calculated. Correlations that make electrons heavier are left out."], "caution": "The crystal's structure or ground state is in some doubt; see the notes after the results.", "values": {"plasma_frequency_eV": 3.59, "rms_fermi_velocity_1e5_m_per_s": 4.82, "resistivity_times_mean_free_path_1e-16_ohm_m2": 20.5, "lowest_plasma_frequency_eV": 2.64, "highest_plasma_frequency_eV": 4.2, "resistivity_times_mean_free_path_along_best_axis_1e-16_ohm_m2": 17.3, "resistivity_times_mean_free_path_along_worst_axis_1e-16_ohm_m2": 32.1}, "structure": {"cell": {"a": 11.625, "b": 4.696, "c": 7.983, "beta": 129.74}, "sites": [["Sr", "4i", 0.0687, 0, 0.3197], ["Mg", "4i", 0.307, 0, 0.9115], ["Ga", "4i", 0.36, 0, 0.3164]], "relaxed_in": "r²SCAN", "starting_structure": "a calculated one, made by putting other elements into a structure from the Materials Project or the Crystallography Open Database and relaxing it with the learned potential PET-OMat"}, "ground_state": {"method": "r²SCAN", "program": "dft", "energy_above_hull_meV_per_atom": 35, "magnetic_order": "none"}, "notes_on_the_results": {"notes": ["The plasma frequency is 4.20 eV at 20° from [101], 3.74 along b and 2.64 at 6° from [10−1], with a root mean square of 3.59. On their own k-mesh, these sums have 0.59 states per eV and atom at the Fermi level.", "The resistivity times λ is 17.3 × 10⁻¹⁶ Ω m² at 18° from the normal to the bc plane, 17.5 along b and 32.1 at 18° from c, with a harmonic mean of 20.5.", "The remaining notes are on the crystal's structure and ground state.", "The crystal lies 35 meV per atom above another structure of this formula, one from Alexandria in space group P4/nmm."]}, "run_times": {"this_property": ["r²SCAN single point with band energies (6 atoms, 288 k-points, bands at 128 k-points): 22 s on 4 vCPUs (AMD EPYC).", "r²SCAN single point with band energies, 4 runs (6 atoms, 288 k-points): from 9 s (bands at 368 k-points) to 19 s (bands at 913 k-points) on 16 vCPUs (AMD EPYC), summing to 54 s.", "BoltzTraP2, band interpolation and Boltzmann transport, 3 runs (6 atoms, 5 bands): from 4 s (128 irreducible k-points) to 10 s (913 irreducible k-points) on 4 vCPUs (AMD EPYC), summing to 19 s.", "Together these used 17 vCPU-minutes."]}}